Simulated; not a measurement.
{"formula": "CsKUS3", "space_group": "C2/c", "property": "orbital make-up of the electronic states", "method": {"name": "r²SCAN+rVV10, with Löwdin's projections of the states", "program": "our DFT code", "known_error": "In our tests on 61 crystals, our DFT code and VASP agreed within 0.05 eV on a centre and 1 point on a share nine times in ten, but another choice of orbitals often changes a share by 10 to 60% of itself, and typically moves a centre by 0.1 eV, or by 0.3 for an early metal's d and 0.7 for a metal's p."}, "notes": ["Our DFT code projects the states on free atoms' orbitals, made orthogonal by Löwdin's method, and our own script averages over energy, so counts and shares are approximate.", "A shell's centre is the mean energy of the middle 80% of its filled states, over all its element's atoms, and its marks are the means around their 10% and 90% points. Its count includes its share of the bonds, so a formally empty shell has one too.", "Energies are from the valence-band top, and states are counted down to −12 eV, or −17 for Cs 5p, K 3p, U 6d and S 3p. A shell may have gaps between its marks, so its centre is a mean and needn't be a level. Weight in a distant band can pull a mark far out, and the centre too.", "In reality the 5f states of U are much changed by spin–orbit coupling and by correlation, which are left out, so their figures are only a rough guide.", "The shares of the highest filled and the lowest empty state are means over any states that are degenerate with them. Those within 0.3 eV can differ, since a flatter band nearby can outweigh that state.", "The rest of the states lies in shells that aren't named, such as most elements' outer s, or in no orbital, as between the atoms. Most metals' empty p shells aren't projected on, so their neighbours' counts and shares take in part of that weight.", "The empty d shell of Cs isn't projected on, so the other atoms' shares take in part of that weight.", "The d shell of U is wide enough to take in part of the neighbours' states, so its weight in the filled states can be too high.", "These states are calculated without spin–orbit coupling, which would split Cs 5p.", "The remaining notes are on the crystal's structure and ground state.", "A partly filled 5f shell has several states in r²SCAN, and a calculation can end in one that is up to 0.1 eV per atom above the lowest, with another gap and another ranking of the magnetic orders.", "The ground state's moments on uranium are the spins alone, without the orbital moments that spin–orbit coupling brings. The real moments on uranium, and their order, may be quite different, or they may vanish.", "r²SCAN puts the filled 5f levels of uranium too high and the empty ones too low, so the real gap may be much wider than r²SCAN's.", "With spin–orbit coupling a gap in r²SCAN+rVV10 is usually too narrow, so it needn't be nearer the real one than the gap without.", "r²SCAN+rVV10 can choose the wrong magnetic order, or give one to a crystal that really has none."], "caution": "The crystal's structure or ground state is in some doubt; see the notes after the results.", "structure": {"cell": {"a": 7.43, "b": 15.386, "c": 7.268, "beta": 104.44}, "sites": [["Cs", "4e", 0, 0.2537, 0.25], ["K", "4e", 0, 0.5828, 0.25], ["U", "4e", 0, 0.9449, 0.25], ["S", "4e", 0, 0.7808, 0.25], ["S", "8f", 0.2183, 0.0503, 0.5026]], "relaxed_in": "r²SCAN+rVV10", "starting_structure": "a calculated one from the Alexandria database"}, "values": {"filled_shells": {"Cs 5p": {"electrons_per_atom": 6.0, "centre_eV": -8.56, "lower_mark_eV": -8.7, "upper_mark_eV": -8.4}, "K 3p": {"electrons_per_atom": 6.0, "centre_eV": -13.9, "lower_mark_eV": -14.0, "upper_mark_eV": -13.7}, "U 6d": {"electrons_per_atom": 2.4, "centre_eV": null, "lower_mark_eV": null, "upper_mark_eV": -1.9}, "U 5f": {"electrons_per_atom": 2.8, "centre_eV": -0.74, "lower_mark_eV": -2.5, "upper_mark_eV": -0.1}, "S 3p": {"electrons_per_atom": 4.7, "centre_eV": -2.34, "lower_mark_eV": -3.5, "upper_mark_eV": -1.5}}, "shares_within_0.3_eV_of_the_valence_band_top_percent": {"U 5f": 88, "S 3p": 7, "U 6d": 3, "the rest": 2}, "shares_within_0.3_eV_of_the_conduction_band_bottom_percent": {"U 5f": 85, "S 3p": 5, "U 6d": 5, "the rest": 4}, "shares_of_the_highest_filled_state_percent": {"U 5f": 83, "U 6d": 7, "S 3p": 7, "the rest": 4}, "shares_of_the_lowest_empty_state_percent": {"U 5f": 88, "U 6d": 5, "S 3p": 3, "the rest": 3}, "other_spins_edge_below_the_valence_band_top_eV": 1.16, "other_spins_edge_above_the_conduction_band_bottom_eV": 0.89, "top_and_bottom_have_opposite_spins": false}, "ground_state": {"method": "r²SCAN+rVV10", "program": "our DFT code", "energy_above_hull_meV_per_atom": 87, "magnetic_order": "ferromagnetic", "kind_of_order_is_decided_in_this_method": false}, "notes_on_the_results": {"notes": ["Part of U 6d lies far down, among the s bands, which pull its lower mark down to −12.1 eV, and can pull its centre too, which comes out at −4.13 eV, so neither is given as a value.", "The highest energy at which Cs 5p holds most of the states is −8.38 eV, and the next band begins 4.45 eV above that. The highest energy at which K 3p holds most of the states is −13.83 eV, and the next band begins 1.05 eV above that.", "The remaining notes are on the crystal's structure and ground state.", "The magnetic order is undecided, since the lowest states are too close to rank with confidence."]}, "run_times": {"this_property": ["Our DFT code, r²SCAN+rVV10 single point with density of states (12 atoms, 100 k-points, 648-point k-mesh for the density of states, spin-polarised): 7.8 min on 16 vCPUs (Intel Xeon)."]}}